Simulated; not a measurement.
{"formula": "La2GdSb3", "space_group": "P-3m1", "property": "band gap", "method": {"name": "HSE06, without phonons or spin–orbit coupling", "program": "dft", "known_error": "In our tests HSE06 closed several narrow gaps, of up to 0.3 eV, and an optical one of 0.75 eV. A zero can also be false where the real crystal has a lower symmetry."}, "notes": ["The run keeps the crystal's symmetry, so it could miss a gap that needs orbitals or charges to order."], "caution": "The crystal's structure or ground state is in some doubt; see the notes after the results.", "structure": {"cell": {"a": 4.55, "c": 11.141}, "sites": [["La", "2d", "1/3", "2/3", 0.3282], ["Gd", "1a", 0, 0, 0], ["Sb", "1b", 0, 0, 0.5], ["Sb", "2d", "1/3", "2/3", 0.8433]], "relaxed_in": "r²SCAN+rVV10", "starting_structure": "a calculated one from the Open Quantum Materials Database"}, "values": {"band_gap_eV": 0.0}, "ground_state": {"method": "r²SCAN+rVV10", "program": "dft", "energy_above_hull_meV_per_atom": 6, "band_gap_eV": 0.0, "band_gap_with_spin_orbit_eV": 0.0, "magnetic_order": "ferromagnetic", "kind_of_order_is_decided_in_this_method": false}, "notes_on_the_results": {"notes": ["The valence and conduction bands overlap, by at least 0.64 eV.", "Neither spin has a gap at the Fermi level in HSE06.", "The remaining notes are on the crystal's structure and ground state.", "The magnetic order is undecided, since the lowest states are too close to rank with confidence.", "Spin–orbit coupling takes the ground state's density of states at the Fermi level from 0.09 to 0.11 per eV per atom.", "r²SCAN+rVV10 can choose the wrong magnetic order in a metal."]}, "run_times": {"this_property": ["HSE06 single point, 2 runs (6 atoms, 72 k-points, spin-polarised): 25 to 30 s each on 16 vCPUs (Intel Xeon).", "PBEsol+U single point, 2 runs (6 atoms, 36 k-points, spin-polarised): 7 s each on 4 vCPUs (Intel Xeon).", "PBEsol+U search for the lowest filling of the orbitals (6 atoms, 36 k-points, spin-polarised, light settings): 6 s on 4 vCPUs (Intel Xeon).", "Together these used 16 vCPU-minutes."]}}